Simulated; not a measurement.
{"formula": "MgZn2", "space_group": "P6_3/mmc", "property": "electron–phonon coupling and superconductivity", "method": {"name": "Harmonic phonons and their coupling to the electrons by linear response in r²SCAN, without spin–orbit coupling, and then the isotropic Eliashberg equations, with an assumed μ* of 0.13, the conventional value (arXiv:cond-mat/9604124), which we take at the phonons' root mean square energy", "program": "dft", "known_error": "In our tests on 39 superconductors it gave 0.3 to 5.5 times the measured transition temperature, and typically 1.3 times, on 20 its λ was typically 1.5 times the value inferred from experiment, and a few metals that hardly superconduct, or don't, got transitions of up to 12 K."}, "notes": ["The mesh of phonons stands for a supercell 15 Å wide. The electrons' smearing of 0.4 eV, with which the phonons were calculated, can hide a weak charge-density wave. For the sums over the Fermi surface, the phonons and their coupling were interpolated onto a much denser mesh.", "With an eighth of the points on the mesh for the Fermi surface, λ comes out within 1%. The full mesh's density of states is within 3% of the converged one. The phonons' own mesh wasn't refined. At q = (0.5, 0, 0) and q = (0.5, 0, 0.5) in the reciprocal axes of the cell that is given, where a distortion would double the primitive cell, the phonons are merely interpolated, so an instability there could be missed.", "A transition temperature of zero means that none was found down to 0.1 K."], "structure": {"cell": {"a": 5.131, "c": 8.426}, "sites": [["Mg", "4f", "1/3", "2/3", 0.0625], ["Zn", "2a", 0, 0, 0], ["Zn", "6h", 0.8307, 0.6614, 0.25]], "relaxed_in": "r²SCAN", "starting_structure": "a calculated one from the Materials Project"}, "values": {"electron_phonon_coupling_lambda": 0.31, "lambda_by_the_element_that_moves": {"Mg": 0.08, "Zn": 0.23}, "three_lowest_branches_share_of_lambda_percent": 18, "most_strongly_coupled_share_of_the_zone_that_gives_half_of_lambda_percent": 46, "superconducting_temperature_K": 0.0, "superconducting_temperature_at_other_mu_star_K": {"0.10": 0.11, "0.16": 0}, "superconducting_temperature_anisotropic_K": 0.0, "sommerfeld_coefficient_with_phonon_enhancement_mJ_per_K2_per_mol_of_formula_units": 2.1, "states_of_both_spins_at_fermi_level_per_eV_per_atom": 0.23, "plasma_energy_eV": 5.3, "root_mean_square_fermi_speed_1e6_m_per_s": 0.86, "coupling_weighted_logarithmic_mean_phonon_energy_meV": 15, "coupling_weighted_root_mean_square_phonon_energy_meV": 19, "lambda_times_mean_square_phonon_energy_meV2": 110, "phonon_energy_below_which_half_of_lambda_lies_meV": 16, "highest_phonon_energy_meV": 33}, "ground_state": {"method": "r²SCAN", "program": "dft", "energy_above_hull_meV_per_atom": 0, "magnetic_order": "none"}, "run_times": {"this_property": ["r²SCAN single point, 2 runs (12 atoms): 6 s (75 k-points) and 21 s (600 k-points) on 4 vCPUs (Intel Xeon).", "r²SCAN relaxation, 2 runs (12 atoms, 5 steps): 9 s (320 k-points) and 10 s (600 k-points) on 16 vCPUs (Intel Xeon).", "r²SCAN DFPT electron–phonon coupling with its ground state, Boltzmann resistivity and Eliashberg equations (12 atoms, 144 k-points, 18-point q-mesh, 3,888-point fine k- and q-mesh): 17 min on 60 vCPUs (Intel Xeon).", "Together these used 17 vCPU-hours."]}}